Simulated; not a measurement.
{"title": "Diffusion of Si through Ru, by vacancies", "series": ["Guests in Ru, on the host's site", "Si in elemental metals, on the host's site"], "method": "Plane-wave PAW DFT in our DFT code, in a neutral periodic cell of the ideal crystal, of fixed size, at 0 K, with no zero-point energy or spin–orbit coupling. The learned potential PET-OMat-S 1.0 proposed starting structures, and gives none of the values. r²SCAN relaxed them with quicker settings: a 3×3×2 k-mesh, a smearing of 0.2 eV, coarser grids, larger cores for a host's late metals, and plane waves that fade out around 390 eV. r²SCAN's energies are single points at those structures, on a 6×6×5 mesh (interpolated from a coarser one) with that cutoff at 450 eV and a search for lower electronic and magnetic states, and are extrapolated from a smearing of 0.1 eV to none. PBEsol, RPBE and optB86b-vdW gave single points on the coarse mesh, with spin only where r²SCAN has moments and with those structures stretched to each one's own lattice, and take r²SCAN's correction for the mesh.", "search": "The potential found 7 forms and tried 25 paths between them. r²SCAN then made 8 relaxations, screened the saddles that could matter by single points, and made 3 climbing-image elastic bands, from bent starts. No saddle's vibrations were calculated. The search allows one vacancy, within 4.8 Å of the guest, and at most one host atom on a wrong site, so it leaves out clusters of vacancies. This is diffusion through the perfect lattice, while in a real film grain boundaries are often much faster.", "definitions": "The migration barrier is the highest saddle of the lowest path found on which the guest can travel without end, over the defect's lowest form. The pair has to travel as a whole, so the vacancy must also get round the guest, or leave it and come back. A binding energy is positive where the two attract. The activation energies are the highest saddle over the lone guest on its site, with and without the cost of making the vacancy, and hold at low temperature while few guests are paired. But where a vacancy costs less than the binding energy, most guests on these sites are paired in equilibrium, so the one with equilibrium vacancies counts from the pair, and equals the migration barrier. Clusters aren't allowed for. A guest that prefers another sort of site has to pay that difference too. A removed host atom joins the host. A relaxation volume is by how much the defect would swell the crystal at a fixed shape (which the bulk modulus also assumes), and directions are on the conventional cell's three axes.", "known_errors": "Against measurements, the main method's activation energies were 7% off on average (0.23 eV, and at worst 32% too low, for Pt in Pt) for self-diffusion in 9 metals, and 6% off on average (0.22 eV, and at worst 17% too high, for Al in Zr) for 14 solutes in Ni, W, Ti and Zr. Differences between guests in one host were off by 0.28 eV, which is 74% of their mean size, and 10 of the 11 over 0.3 eV had the right sign. That misses our mark for the differences. The barrier wasn't checked apart from the other terms. In tests, a final mesh 1.6 times as dense moved 9 barriers by 0.01 eV on average (0.4% of their size, and 0.03 eV at most), and 21 vacancies' formation energies by 0.03 eV on average (1.4% of their size, and 0.13 eV at most). Cells of twice the size moved 14 barriers by 0.09 eV on average (3.0% of their size, and 0.39 eV at most), and 12 vacancies' formation energies by 0.07 eV on average (2.3% of their size, and 0.29 eV at most). VASP in our DFT code's place moved 7 barriers by 0.01 eV on average (0.3% of their size, and 0.02 eV at most), and 4 vacancies' formation energies by 0.01 eV on average (0.3% of their size, and 0.02 eV at most). The search can miss a lower path or form. Of 53 routes that a test searched again, twice as hard and with other potentials, 4 ended with a saddle or a resting form over 0.1 eV lower, and 2 with one that much higher, by up to 23% of the barrier. Binding energies are less sure in proportion. The denser mesh moved 7 of them by 0.03 eV on average (9% of their size, and 0.06 eV at most), and the larger cells moved 10 by 0.04 eV (10%, and 0.14 eV at most).", "host": {"name": "Ru", "structure": "hexagonal close-packed", "space_group": "P6_3/mmc (194)", "r²SCAN lattice constants, Å": [2.704, 2.704, 4.263], "r²SCAN bulk modulus, GPa": 338, "supercell": "96 sites, at least 10.82 Å from their images"}, "values": {"migration barrier, eV": {"r²SCAN": 1.75, "PBEsol": 1.85, "RPBE": 1.6, "optB86b-vdW": 1.74}, "vacancy's formation energy, eV": {"r²SCAN": 2.82, "PBEsol": 3.04, "RPBE": 2.65, "optB86b-vdW": 2.93}, "activation energy with equilibrium vacancies, eV": {"r²SCAN": 4.26, "PBEsol": 4.56, "RPBE": 3.94, "optB86b-vdW": 4.34}, "binding energy of the lowest pair, eV": {"r²SCAN": 0.31, "PBEsol": 0.33, "RPBE": 0.3, "optB86b-vdW": 0.33}, "activation energy at a fixed concentration of vacancies, eV": {"r²SCAN": 1.44, "PBEsol": 1.52, "RPBE": 1.3, "optB86b-vdW": 1.41}, "r²SCAN binding energy of a pair 4.65 Å apart, partly with the quicker settings, eV": 0.03, "the path's highest hop that moves the guest": {"in which": "the guest moves 2.61 Å", "its top over the lowest pair, eV": {"r²SCAN": 0.64, "PBEsol": 0.67, "RPBE": 0.58, "optB86b-vdW": 0.58}}, "directions": "That barrier is for travel within the (0 0 1) plane or any equivalent. A vacancy that goes further than 4.8 Å from the guest wasn't tried, and might open more directions at that barrier.", "migration barrier in all three dimensions (an upper bound), eV": {"r²SCAN": 1.77, "PBEsol": 1.87, "RPBE": 1.61, "optB86b-vdW": 1.75}, "agreement": "r²SCAN, PBEsol, RPBE and optB86b-vdW put the migration barrier from 1.60 to 1.85 eV, a spread of 14% of r²SCAN's value."}, "rates": {"about": "Each is log₁₀ of a rate in s⁻¹, as ν exp(−E/kT) with that functional's energy. ν is 3.6 THz, the frequency in a sine-shaped well of the limiting hop's r²SCAN height, length and mass. That leaves out the entropy and the number of equivalent hops, which can add two or more decades, and an error of 0.1 eV is 0.75 decades at 400 °C.", "one pair's passages over the highest saddle": {"100 °C": {"r²SCAN": -11.1, "PBEsol": -12.4, "RPBE": -9.0, "optB86b-vdW": -10.9}, "400 °C": {"r²SCAN": -0.6, "PBEsol": -1.3, "RPBE": 0.6, "optB86b-vdW": -0.5}, "800 °C": {"r²SCAN": 4.3, "PBEsol": 3.9, "RPBE": 5.1, "optB86b-vdW": 4.4}}, "one guest atom's, with equilibrium vacancies": {"100 °C": {"r²SCAN": -45.0, "PBEsol": -49.0, "RPBE": -40.7, "optB86b-vdW": -46.1}, "400 °C": {"r²SCAN": -19.3, "PBEsol": -21.6, "RPBE": -17.0, "optB86b-vdW": -20.0}, "800 °C": {"r²SCAN": -7.5, "PBEsol": -8.9, "RPBE": -6.0, "optB86b-vdW": -7.8}}}, "the lowest form, in r²SCAN": {"form": "The guest is on a site of Ru, 0.02 Å from its centre. Empty site: Ru (2.6 Å from the guest).", "guest's nearest atoms' distances, Å": {"Ru": [2.61, 2.61, 2.65, 2.65, 2.66, 2.66, 2.66, 2.71, 2.71, 2.73, 2.73]}, "guest's Bader charge, e": 0.33, "guest's Bader volume, Å³": 12.6, "guest's moment, μB": 0.0, "relaxation volume, Å³": -5.1, "atoms around the guest (x y z from it, Å)": "Ru 0.00 1.53 2.11; Ru -1.32 -0.77 2.11; Ru -1.35 -0.77 -2.14; Ru -0.01 1.56 -2.14; Ru 1.33 -0.77 -2.17; Ru 1.34 -2.30 0.00; Ru 2.66 -0.01 0.00; Ru 1.36 2.34 0.00; Ru -1.35 -2.35 0.00; Ru -2.73 0.02 -0.02; Ru -1.38 2.35 -0.02"}, "the highest saddle, in r²SCAN": {"on a hop in which": "an atom of Ru moves 2.63 Å", "that atom's nearest atoms' distances, Å": {"Si": [2.32], "Ru": [2.45, 2.5, 2.58, 2.73, 2.73, 3.01, 3.01]}, "guest's nearest atoms' distances, Å": {"Ru": [2.32, 2.45, 2.54, 2.54, 2.61, 2.61, 2.66, 2.66, 2.8, 2.84, 2.84]}, "guest's Bader charge, e": 0.63, "guest's Bader volume, Å³": 10.5, "guest's moment, μB": 0.0, "relaxation volume, Å³": -3.2, "atoms around the guest (x y z from it, Å)": "Ru 0.87 0.50 2.09; Ru -1.25 -0.72 -1.97; Ru 0.14 1.63 -1.95; Ru 1.48 -0.70 -1.95; Ru -2.60 0.08 0.21; Ru -1.23 -2.29 0.21; Ru -1.17 2.38 0.25; Ru 1.47 -2.20 0.25; Ru -1.28 -0.74 2.38; Ru 1.51 2.40 0.24; Ru 2.83 0.11 0.24"}, "path": {"about": "Energies here are r²SCAN's with the quicker settings, over form A, which is the lowest with the final ones. These hops can be repeated without end, and each round advances the guest by 1.35 Å along [1 0 0] on average.", "forms": {"A": {"energy, eV": 0.0, "form": "The guest is on a site of Ru, 0.02 Å from its centre. Empty site: Ru (2.6 Å from the guest)."}}, "hops": [{"from": "A", "to": "A", "in which": "an atom of Ru moves 2.63 Å", "top, eV": 1.86}, {"from": "A", "to": "A", "in which": "the guest moves 2.61 Å", "top, eV": 0.64}]}, "run_times": ["r²SCAN relaxation of the perfect supercell, in our DFT code (96 atoms): 94 s on 16 vCPUs (AMD EPYC).", "r²SCAN single points at the full cutoff, on the fine mesh with a search for lower electronic states, and on the coarse mesh, in our DFT code, 8 runs (95 to 96 atoms): 882 to 1,723 s each on 16 vCPUs (AMD EPYC, Intel Xeon).", "single points in PBEsol, RPBE, optB86b-vdW, in our DFT code, 4 runs (95 to 96 atoms): 179 to 1,475 s each on 8 vCPUs (AMD EPYC).", "relaxations of a reference crystal or molecule in each functional, in our DFT code, 4 runs (2 to 8 atoms): 6 to 13 s each on 8 vCPUs (AMD EPYC).", "a search for forms and paths with the learned potential PET-OMat-S 1.0, which only proposes structures (95 atoms): 147 s on 8 vCPUs (AMD EPYC).", "a stretch of the search for the lowest path, which is many r²SCAN relaxations and elastic bands, in our DFT code (95 atoms): 2,507 s on 16 vCPUs (AMD EPYC).", "a search for single sites' forms with the learned potential PET-OMat-S 1.0, which only proposes structures, 2 runs (95 to 96 atoms): 73 to 113 s each on 4 vCPUs (AMD EPYC).", "r²SCAN relaxations of one site, in our DFT code, 2 runs (95 to 96 atoms): 80 to 103 s each on 8 vCPUs (AMD EPYC)."]}